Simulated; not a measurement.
{"formula": "LiSrNiF6", "space_group": "P-31c", "property": "Bader charges", "method": {"name": "r²SCAN+U (U = 2.4 eV on Ni), with Bader's analysis of the density", "program": "our DFT code", "known_error": "In our tests on over 100 crystals, our DFT code's and VASP's mean charges of an element differed by 0.01 e in the median, and by about 0.3 e at most, in perchlorates, where our DFT code's match a calculation with all the electrons."}, "notes": ["A Bader charge is not an oxidation state: in a salt it's usually smaller, and in an alloy it also counts how the atoms share the space.", "Our own script averages the atoms' charges, and gives any maximum of the density on a bond between two like atoms of a non-metal or metalloid to those atoms.", "The remaining notes are on the crystal's structure and ground state.", "In our tests on five chlorides and bromides, the gap in r²SCAN with a U was up to 1.5 eV too narrow. We have tested no fluoride, whose gap may be several eV too narrow.", "r²SCAN+U can choose the wrong magnetic order, or give one to a crystal that really has none."], "caution": "The crystal's structure or ground state is in some doubt; see the notes after the results.", "structure": {"cell": {"a": 5.15, "c": 10.383}, "sites": [["Li", "2c", "1/3", "2/3", 0.25], ["Sr", "2b", 0, 0, 0], ["Ni", "2d", "2/3", "1/3", 0.25], ["F", "12i", 0.0171, 0.3755, 0.6466]], "relaxed_in": "r²SCAN+U (U = 2.4 eV on Ni)", "starting_structure": "a calculated one from the Materials Project"}, "values": {"mean_charges_e": {"Li": 0.92, "Sr": 1.76, "Ni": 1.9, "F": -0.76}, "mean_basin_volumes_Å3": {"Li": 2.9, "Sr": 17.5, "Ni": 7.0, "F": 15.3}}, "ground_state": {"method": "r²SCAN+U", "program": "our DFT code", "energy_above_hull_meV_per_atom": 27, "magnetic_order": "antiferromagnetic", "kind_of_order_is_decided_in_this_method": false}, "notes_on_the_results": {"notes": ["The remaining notes are on the crystal's structure and ground state.", "Another structure of this formula, one from the Materials Project in space group Cc, which starts out like the crystal and relaxes to a lower minimum that is 2% smaller in volume, lies 12 meV per atom below the crystal.", "The magnetic order is undecided, since the lowest states are too close to rank with confidence.", "The gap depends on the order: in r²SCAN+U and on the same k-points, another state, with a net moment of 3.0 μB per formula unit, has a gap that is 0.07 eV narrower."]}, "run_times": {"this_property": ["Our DFT code, r²SCAN+U single point with Bader charges (18 atoms, 196 k-points, spin-polarised): 25 s on 16 vCPUs (AMD EPYC)."]}}